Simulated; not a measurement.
{"series": "A free film of ZrO2 with faces that come from the fluorite cube's {111}, 5 layers of cations thick, at its crystal's own lattice, with 1 × (O replaced by 2 F) on each face of the cell", "what_changes": "the phase and its face", "about": "These values are gathered from the members' own records, and the series may have further members that aren't given here. A pair of members is compared in the methods that have both. The methods disagree on it if two put it in opposite orders, each by more than any stated margin, and it's otherwise too close to tell if one is within that margin. Signs are counted likewise. A percentage is null where the mean size is within the margin. Agreement between methods doesn't show that they're right.", "quantities": [{"quantity": "the mean surface energy of its two faces, against free HF and H2O at 0 K, in J/m²", "methods_and_checks": ["Single points, in VASP unless another code is named, on r²SCAN+rVV10 structures that the learned potential PET-MAD searched, at 0 K with static nuclei. One-shot HSE06 is HSE06's energy and levels on r²SCAN+rVV10's orbitals, without self-consistency. It hasn't been checked against measurements. A search with twice the effort, from another seed, found a lower form, by over 0.02 J/m², in 3 of 34 films with an ending or moved ions that keep their phase. The largest gain was 0.09 J/m², or 8% of their mean surface energy. The records give the forms so found, but a film with no such start may have missed as much."], "members": [{"member": "monoclinic (P2₁/c), (-111)", "r²SCAN+rVV10": 0.446, "r²SCAN": 0.265, "PBEsol": 0.293, "LDA": 0.391, "one-shot HSE06": 0.262}, {"member": "monoclinic (P2₁/c), (111)", "r²SCAN+rVV10": 0.776, "r²SCAN": 0.577, "PBEsol": 0.595, "LDA": 0.75, "one-shot HSE06": 0.541}, {"member": "polar orthorhombic (Pca2₁), (111)", "note": "A film that we count as having left this phase is 0.05 J/m² lower in r²SCAN+rVV10. Its faces have over 11 μC/cm² of uncancelled charge."}, {"member": "tetragonal (P4₂/nmc), (101)", "r²SCAN+rVV10": 0.553, "r²SCAN": 0.34, "PBEsol": 0.365, "LDA": 0.515, "one-shot HSE06": 0.303}], "agreement": {"margin": 0.02, "all methods": {"on_each_member's_sign": {"agree": 3, "disagree": 0}, "on_each_pair's_order": {"agree": 3, "disagree": 0}}, "r²SCAN against r²SCAN+rVV10": {"on_each_member's_sign": {"agree": 3, "disagree": 0}, "on_each_pair's_order": {"agree": 3, "disagree": 0}, "mean_difference": -0.198, "mean_absolute_difference_as_percent_of_the_mean_size": 33.4, "mean_absolute_difference_in_changes_between_members_as_percent_of_their_mean_size": 9.7}, "PBEsol against r²SCAN+rVV10": {"on_each_member's_sign": {"agree": 3, "disagree": 0}, "on_each_pair's_order": {"agree": 3, "disagree": 0}, "mean_difference": -0.174, "mean_absolute_difference_as_percent_of_the_mean_size": 29.4, "mean_absolute_difference_in_changes_between_members_as_percent_of_their_mean_size": 10.6}, "LDA against r²SCAN+rVV10": {"on_each_member's_sign": {"agree": 3, "disagree": 0}, "on_each_pair's_order": {"agree": 3, "disagree": 0}, "mean_difference": -0.0397, "mean_absolute_difference_as_percent_of_the_mean_size": 6.7, "mean_absolute_difference_in_changes_between_members_as_percent_of_their_mean_size": 8.8}, "one-shot HSE06 against r²SCAN+rVV10": {"on_each_member's_sign": {"agree": 3, "disagree": 0}, "on_each_pair's_order": {"agree": 3, "disagree": 0}, "mean_difference": -0.223, "mean_absolute_difference_as_percent_of_the_mean_size": 37.7, "mean_absolute_difference_in_changes_between_members_as_percent_of_their_mean_size": 20.0}}}, {"quantity": "the film's energy over the compound's usual crystal, against free HF and H2O at 0 K, in meV per cation", "methods_and_checks": ["Single points, in VASP unless another code is named, on r²SCAN+rVV10 structures that the learned potential PET-MAD searched, at 0 K with static nuclei. One-shot HSE06 is HSE06's energy and levels on r²SCAN+rVV10's orbitals, without self-consistency. It hasn't been checked against measurements. A search with twice the effort, from another seed, found a lower form, by over 0.02 J/m², in 3 of 34 films with an ending or moved ions that keep their phase. The largest gain was 0.09 J/m², or 8% of their mean surface energy. The records give the forms so found, but a film with no such start may have missed as much."], "members": [{"member": "monoclinic (P2₁/c), (-111)", "r²SCAN+rVV10": 123.5, "r²SCAN": 73.4, "PBEsol": 81.2, "LDA": 108.2, "one-shot HSE06": 72.5}, {"member": "monoclinic (P2₁/c), (111)", "r²SCAN+rVV10": 239.5, "r²SCAN": 178.0, "PBEsol": 183.4, "LDA": 231.4, "one-shot HSE06": 166.7}, {"member": "polar orthorhombic (Pca2₁), (111)", "note": "A film that we count as having left this phase is 0.05 J/m² lower in r²SCAN+rVV10. Its faces have over 11 μC/cm² of uncancelled charge.", "r²SCAN+rVV10": 242.0, "r²SCAN": 194.3, "PBEsol": 202.3, "LDA": 232.0, "one-shot HSE06": 191.8}, {"member": "tetragonal (P4₂/nmc), (101)", "r²SCAN+rVV10": 217.9, "r²SCAN": 176.3, "PBEsol": 182.2, "LDA": 201.0, "one-shot HSE06": 182.6}], "agreement": {"margin": 3.0, "all methods": {"on_each_member's_sign": {"agree": 4, "disagree": 0}, "on_each_pair's_order": {"agree": 4, "disagree": 1, "too_close_to_tell": 1}}, "r²SCAN against r²SCAN+rVV10": {"on_each_member's_sign": {"agree": 4, "disagree": 0}, "on_each_pair's_order": {"agree": 4, "disagree": 0, "too_close_to_tell": 2}, "mean_difference": -50.2, "mean_absolute_difference_as_percent_of_the_mean_size": 24.4, "mean_absolute_difference_in_changes_between_members_as_percent_of_their_mean_size": 16.5}, "PBEsol against r²SCAN+rVV10": {"on_each_member's_sign": {"agree": 4, "disagree": 0}, "on_each_pair's_order": {"agree": 4, "disagree": 0, "too_close_to_tell": 2}, "mean_difference": -43.5, "mean_absolute_difference_as_percent_of_the_mean_size": 21.1, "mean_absolute_difference_in_changes_between_members_as_percent_of_their_mean_size": 16.9}, "LDA against r²SCAN+rVV10": {"on_each_member's_sign": {"agree": 4, "disagree": 0}, "on_each_pair's_order": {"agree": 5, "disagree": 0, "too_close_to_tell": 1}, "mean_difference": -12.6, "mean_absolute_difference_as_percent_of_the_mean_size": 6.1, "mean_absolute_difference_in_changes_between_members_as_percent_of_their_mean_size": 8.4}, "one-shot HSE06 against r²SCAN+rVV10": {"on_each_member's_sign": {"agree": 4, "disagree": 0}, "on_each_pair's_order": {"agree": 4, "disagree": 1, "too_close_to_tell": 1}, "mean_difference": -52.3, "mean_absolute_difference_as_percent_of_the_mean_size": 25.4, "mean_absolute_difference_in_changes_between_members_as_percent_of_their_mean_size": 30.0}}}, {"quantity": "the film's gap, in eV", "methods_and_checks": ["Single points, in VASP unless another code is named, on r²SCAN+rVV10 structures that the learned potential PET-MAD searched, at 0 K with static nuclei. One-shot HSE06 is HSE06's energy and levels on r²SCAN+rVV10's orbitals, without self-consistency. The crystals' ionisation energies in HSE06, one-shot or self-consistent, against 9 from photoemission on oxides and GaN: 7% off on average (our mark is 10%), and 3 are too large in size; the changes between them are 71% off (mark 50%), and 24 of 27 go the right way. This missed our marks. A search with twice the effort, from another seed, found a lower form, by over 0.02 J/m², in 3 of 34 films with an ending or moved ions that keep their phase. The largest gain was 0.09 J/m², or 8% of their mean surface energy. The records give the forms so found, but a film with no such start may have missed as much. One-shot gaps are wider than self-consistent ones by 10% in TiO2, 32% in CeO2, and within 5% of them in our other compounds that had both."], "members": [{"member": "monoclinic (P2₁/c), (-111)", "r²SCAN+rVV10": 4.28, "one-shot HSE06": 5.45}, {"member": "monoclinic (P2₁/c), (111)", "r²SCAN+rVV10": 4.21, "one-shot HSE06": 5.39}, {"member": "polar orthorhombic (Pca2₁), (111)", "note": "A film that we count as having left this phase is 0.05 J/m² lower in r²SCAN+rVV10. Its faces have over 11 μC/cm² of uncancelled charge.", "r²SCAN+rVV10": 3.48, "one-shot HSE06": 4.71}, {"member": "tetragonal (P4₂/nmc), (101)", "r²SCAN+rVV10": 4.56, "one-shot HSE06": 5.79}], "agreement": {"margin": 0.05, "one-shot HSE06 against r²SCAN+rVV10": {"on_each_member's_sign": {"agree": 4, "disagree": 0}, "on_each_pair's_order": {"agree": 6, "disagree": 0}, "mean_difference": 1.2, "mean_absolute_difference_as_percent_of_the_mean_size": 29.1, "mean_absolute_difference_in_changes_between_members_as_percent_of_their_mean_size": 6.9}}}, {"quantity": "the crystal's ionisation energy through the film's faces, as their mean, in eV", "methods_and_checks": ["Single points, in VASP unless another code is named, on r²SCAN+rVV10 structures that the learned potential PET-MAD searched, at 0 K with static nuclei. One-shot HSE06 is HSE06's energy and levels on r²SCAN+rVV10's orbitals, without self-consistency. The crystals' ionisation energies in HSE06, one-shot or self-consistent, against 9 from photoemission on oxides and GaN: 7% off on average (our mark is 10%), and 3 are too large in size; the changes between them are 71% off (mark 50%), and 24 of 27 go the right way. This missed our marks. A search with twice the effort, from another seed, found a lower form, by over 0.02 J/m², in 3 of 34 films with an ending or moved ions that keep their phase. The largest gain was 0.09 J/m², or 8% of their mean surface energy. The records give the forms so found, but a film with no such start may have missed as much. One-shot gaps are wider than self-consistent ones by 10% in TiO2, 32% in CeO2, and within 5% of them in our other compounds that had both."], "members": [{"member": "monoclinic (P2₁/c), (-111)", "r²SCAN+rVV10": 7.34, "one-shot HSE06": 8.07}, {"member": "monoclinic (P2₁/c), (111)", "r²SCAN+rVV10": 7.92, "one-shot HSE06": 8.65}, {"member": "polar orthorhombic (Pca2₁), (111)", "note": "A film that we count as having left this phase is 0.05 J/m² lower in r²SCAN+rVV10. Its faces have over 11 μC/cm² of uncancelled charge."}, {"member": "tetragonal (P4₂/nmc), (101)", "r²SCAN+rVV10": 8.37, "one-shot HSE06": 9.08}], "agreement": {"margin": 0.05, "one-shot HSE06 against r²SCAN+rVV10": {"on_each_member's_sign": {"agree": 3, "disagree": 0}, "on_each_pair's_order": {"agree": 3, "disagree": 0}, "mean_difference": 0.723, "mean_absolute_difference_as_percent_of_the_mean_size": 9.2, "mean_absolute_difference_in_changes_between_members_as_percent_of_their_mean_size": 1.9}}}, {"quantity": "the energy of the change from the bare film, against free HF and H2O at 0 K, in eV for each (O replaced by 2 F)", "methods_and_checks": ["Single points, in VASP unless another code is named, on r²SCAN+rVV10 structures that the learned potential PET-MAD searched, at 0 K with static nuclei. One-shot HSE06 is HSE06's energy and levels on r²SCAN+rVV10's orbitals, without self-consistency. It hasn't been checked against measurements. A search with twice the effort, from another seed, found a lower form, by over 0.02 J/m², in 3 of 34 films with an ending or moved ions that keep their phase. The largest gain was 0.09 J/m², or 8% of their mean surface energy. The records give the forms so found, but a film with no such start may have missed as much."], "members": [{"member": "monoclinic (P2₁/c), (-111)", "r²SCAN+rVV10": -2.539, "r²SCAN": -2.424, "PBEsol": -2.185, "LDA": -2.501, "one-shot HSE06": -2.166}, {"member": "monoclinic (P2₁/c), (111)", "r²SCAN+rVV10": -2.429, "r²SCAN": -2.354, "PBEsol": -2.122, "LDA": -2.371, "one-shot HSE06": -2.164}, {"member": "polar orthorhombic (Pca2₁), (111)", "note": "A film that we count as having left this phase is 0.05 J/m² lower in r²SCAN+rVV10. Its faces have over 11 μC/cm² of uncancelled charge.", "r²SCAN+rVV10": -2.466, "r²SCAN": -2.408, "PBEsol": -2.187, "LDA": -2.462, "one-shot HSE06": -2.262}, {"member": "tetragonal (P4₂/nmc), (101)", "r²SCAN+rVV10": -2.576, "r²SCAN": -2.551, "PBEsol": -2.345, "LDA": -2.542, "one-shot HSE06": -2.432}], "agreement": {"margin": 0.03, "all methods": {"on_each_member's_sign": {"agree": 4, "disagree": 0}, "on_each_pair's_order": {"agree": 4, "disagree": 1, "too_close_to_tell": 1}}, "r²SCAN against r²SCAN+rVV10": {"on_each_member's_sign": {"agree": 4, "disagree": 0}, "on_each_pair's_order": {"agree": 5, "disagree": 0, "too_close_to_tell": 1}, "mean_difference": 0.0683, "mean_absolute_difference_as_percent_of_the_mean_size": 2.7, "mean_absolute_difference_in_changes_between_members_as_percent_of_their_mean_size": 55.8}, "PBEsol against r²SCAN+rVV10": {"on_each_member's_sign": {"agree": 4, "disagree": 0}, "on_each_pair's_order": {"agree": 5, "disagree": 0, "too_close_to_tell": 1}, "mean_difference": 0.293, "mean_absolute_difference_as_percent_of_the_mean_size": 11.7, "mean_absolute_difference_in_changes_between_members_as_percent_of_their_mean_size": 77.2}, "LDA against r²SCAN+rVV10": {"on_each_member's_sign": {"agree": 4, "disagree": 0}, "on_each_pair's_order": {"agree": 6, "disagree": 0}, "mean_difference": 0.0335, "mean_absolute_difference_as_percent_of_the_mean_size": 1.3, "mean_absolute_difference_in_changes_between_members_as_percent_of_their_mean_size": 32.3}, "one-shot HSE06 against r²SCAN+rVV10": {"on_each_member's_sign": {"agree": 4, "disagree": 0}, "on_each_pair's_order": {"agree": 4, "disagree": 1, "too_close_to_tell": 1}, "mean_difference": 0.247, "mean_absolute_difference_as_percent_of_the_mean_size": 9.9, "mean_absolute_difference_in_changes_between_members_as_percent_of_their_mean_size": 145.5}}}, {"quantity": "the mean surface stress, in N/m", "methods_and_checks": ["Single points, in VASP unless another code is named, on r²SCAN+rVV10 structures that the learned potential PET-MAD searched, at 0 K with static nuclei. One-shot HSE06 is HSE06's energy and levels on r²SCAN+rVV10's orbitals, without self-consistency. It hasn't been checked against measurements. A search with twice the effort, from another seed, found a lower form, by over 0.02 J/m², in 3 of 34 films with an ending or moved ions that keep their phase. The largest gain was 0.09 J/m², or 8% of their mean surface energy. The records give the forms so found, but a film with no such start may have missed as much."], "members": [{"member": "monoclinic (P2₁/c), (-111)", "r²SCAN+rVV10": 3.06}, {"member": "monoclinic (P2₁/c), (111)", "r²SCAN+rVV10": 3.09}, {"member": "polar orthorhombic (Pca2₁), (111)", "note": "A film that we count as having left this phase is 0.05 J/m² lower in r²SCAN+rVV10. Its faces have over 11 μC/cm² of uncancelled charge."}, {"member": "tetragonal (P4₂/nmc), (101)", "r²SCAN+rVV10": 2.92}]}]}